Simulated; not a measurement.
{"formula": "LaRh2PdGa4", "space_group": "R-3m", "property": "Bader charges", "method": {"name": "r²SCAN, with Bader's analysis of the density", "program": "our DFT code", "known_error": "In our tests on over 100 crystals, our DFT code's and VASP's mean charges of an element differed by 0.01 e in the median, and by about 0.3 e at most, in perchlorates, where our DFT code's match a calculation with all the electrons."}, "notes": ["Sites are numbered by element in the order of the structure's list, and are given only where an element's atoms differ by 0.05 e or more.", "A Bader charge is not an oxidation state: in a salt it's usually smaller, and in an alloy it also counts how the atoms share the space.", "Our own script averages the atoms' charges, and gives any maximum of the density on a bond between two like atoms of a non-metal or metalloid to those atoms.", "Electrons between the atoms, as in an electride, count as an atom's unless the density has a maximum there."], "values": {"mean_charges_e": {"La": 1.47, "Rh": -0.89, "Pd": -0.5, "Ga": 0.2}, "charges_of_unlike_sites_e": {"Ga1": 0.55, "Ga2": -0.14}, "mean_basin_volumes_Å3": {"La": 23.7, "Rh": 19.9, "Pd": 15.7, "Ga": 15.4}}, "structure": {"cell": {"a": 4.248, "c": 27.008}, "sites": [["La", "3a", 0, 0, 0], ["Rh", "6c", 0, 0, 0.2276], ["Pd", "3b", 0, 0, 0.5], ["Ga", "6c", 0, 0, 0.1298], ["Ga", "6c", 0, 0, 0.4042]], "relaxed_in": "r²SCAN", "starting_structure": "a calculated one from the Alexandria database"}, "ground_state": {"method": "r²SCAN", "program": "our DFT code", "energy_above_hull_meV_per_atom": 80, "magnetic_order": "none"}, "run_times": {"this_property": ["Our DFT code, r²SCAN single point with Bader charges (8 atoms, 722 k-points): 29 s on 4 vCPUs (Intel Xeon)."]}}